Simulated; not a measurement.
{"formula": "LiCuVO4", "space_group": "Imma", "property": "the electronic and static permittivities, Born charges and optical vibrations at Γ", "method": {"name": "the dielectric response, starting from the crystal as relaxed in B3LYP", "program": "our DFT code", "as_run": ["Our DFT code calculated the response to a field and the vibrations at Γ by perturbation theory in B3LYP, for the relaxed crystal, in its magnetic order and averaged over that order's domains. The force constants come from a coarser k-mesh than usual, on which soft polar vibrations come out too soft."], "in_general": "Perturbation theory gives the electronic permittivity and, except in most magnets, the Born charges. Where it can't take the ground state's functional, another stands in. Harmonic vibrations give the ions' part. Against measurements, r²SCAN's electronic permittivity was typically 5% off (HSE06's 2%), at worst 31% high or 66% low, and the top frequency 3%. Across 120 crystals, r²SCAN's static permittivity was typically 4% off below 20, and 21% above. Our DFT code gives the electrons' response and force constants. A repeat uses VASP. Our own scripts take slopes where runs give only forces or Berry phases, impose symmetry and sum rules, find the modes, and apply Gonze and Lee's formulas."}, "notes": ["Our DFT code calculated the response to a field and the vibrations at Γ by perturbation theory in B3LYP, for the relaxed crystal, in its magnetic order and averaged over that order's domains. The force constants come from a coarser k-mesh than usual, on which soft polar vibrations come out too soft."], "caution": "Some of these results are doubtful; see the notes after them.", "values": {"electronic_permittivity": null, "static_permittivity": null, "refractive_index": null, "birefringence": null, "lowest_optical_vibration_at_Γ_in_cm⁻¹": null, "highest_vibration_at_Γ_without_the_longitudinal_shift_in_cm⁻¹": null, "highest_vibration_at_Γ_with_the_longitudinal_shift_in_cm⁻¹": null}, "structure": {"cell": {"a": 5.629, "b": 5.735, "c": 9.351}, "sites": [["Li", "4c", 0.25, 0.25, 0.25], ["Cu", "4a", 0, 0, 0], ["V", "4e", 0, 0.25, 0.6189], ["O", "8h", 0, 0.0131, 0.721], ["O", "8i", 0.2377, 0.25, -0.0093]], "relaxed_in": "B3LYP", "starting_structure": "a measured one from the Crystallography Open Database"}, "notes_on_the_results": {"notes": ["This tool's values are printed only as calculated, and are too unsure to count as results. It has a soft vibration that may be polar, which may need a finer k-mesh than is used for a cell of this size.", "Electronic permittivity ε∞, with the ions held: 4.77 along a, 4.11 along b and 3.65 along c, with a mean of 4.18. Well below the gap and above the vibrations, the mean gives a refractive index of 2.043, and the birefringence is 0.275.", "Born charges in e, as means over directions: Li +1.37 (principal values +0.87, +1.51 and +1.73), Cu +2.23 (principal values +1.18, +2.72 and +2.79), V +3.87 (principal values +3.27, +3.50 and +4.85), O1 −1.64 (principal values −3.03, −0.96 and −0.94), O2 −2.10 (principal values −3.98, −1.39 and −0.92).", "The static permittivity is too unsure to count as a result. A vibration at Γ is imaginary, at 73i cm⁻¹, so in B3LYP the crystal would distort, unless zero-point motion or heat holds it. The ions' response holds only at a minimum. Moving the atoms along the vibration at 73i cm⁻¹ would lower the space group to Ima2. From the electrons and the real vibrations alone, the static permittivity would be 10.7 along a, 10.9 along b and 39.3 along c, with a mean of 20.3.", "Optical vibrations at Γ, without the longitudinal shift, run from 73i to 912 cm⁻¹, and number 39. The lowest one's kinetic energy is 90% Li, and the highest one's 86% O and 14% V. With the field that a long polar wave brings, the highest frequency in any direction is 968 cm⁻¹, and that vibration's kinetic energy is 66% O and 33% V."], "on_the_method": {"caveats": ["This tool's values are printed only as calculated, and are too unsure to count as results. It has a soft vibration that may be polar, which may need a finer k-mesh than is used for a cell of this size.", "The static permittivity is too unsure to count as a result. A vibration at Γ is imaginary, at 73i cm⁻¹, so in B3LYP the crystal would distort, unless zero-point motion or heat holds it."]}}, "run_times": {"this_calculation": ["Our DFT code, B3LYP DFPT Γ-point phonons with their ground state (28 atoms, 15 k-points, spin-polarised): 2.5 h on 32 vCPUs (AMD EPYC).", "Our DFT code, B3LYP single point (28 atoms, 30 k-points, spin-polarised): 74 s on 16 vCPUs (AMD EPYC).", "Our DFT code, B3LYP DFPT permittivity and Born charges with their ground state (28 atoms, 30 k-points, spin-polarised): 17 min on 32 vCPUs (AMD EPYC).", "Together these used 91 vCPU-hours."]}}